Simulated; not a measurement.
{"material": "amorphous SiO₂/largely crystalline HfO₂ with an oxide layer of Pb", "family": "dipole layers between amorphous silica and largely crystalline hafnia", "design": {"dopant": "Pb", "codopant": null, "share": 50}, "added_cations_1e14_per_cm2": {"Pb": 7.26}, "method": "Learned potentials made this structure. NEP89 quenched the two films, and PET-MAD relaxed them, and then, with every mass set to 25 u, melted the middle of the stack at 5000 K, held it at 3200 K for 4.5 ps, cooled it to 1400 K in 9 ps and then to 100 K, and relaxed it. r²SCAN at 500 eV (PAW, Γ point, dipole correction) then relaxed it for up to 12 steps, towards 0.12 eV/Å. Atoms tagged 0 stayed where the potentials put them, and those tagged 2 moved as one body. The undoped stacks' and crystalline oxides' values were calculated beforehand in the DFT code, with the same PAW files. A threshold shift is the vacuum step of a blank, which is the same stack with a layer of HfO₂, less this stack's.", "check_against_measurements": "This method missed its check: for six elements, differences between mean shifts were 0.32 V off, where 0.25 was allowed and predicting no change gives 0.44. That supports a large change's direction, and not its size. The other quantities are unchecked. No measured shift was compared for Pb.", "limits": "There is no silicon channel, gate metal or fixed charge, and the layer was put at the interface by hand. The potentials have no explicit long-range electrostatics. PET-MAD's energies favour large dipoles more than r²SCAN's do, so it probably exaggerates differences between layers. The slab's free faces can set its gap. The melt's height is fixed by an assumed volume for each oxide, which the added thickness mostly repeats.", "note": "This is one small glass. Its step scatters from glass to glass by 0.6 to 1.2 V, depending on the layer, so only the mean of many is a prediction. A state's shares are as the DFT code divides it among the atoms, and another division would give other shares.", "zero_of_the_shifts": "The blank only adds HfO₂ to HfO₂, which should shift nothing, yet its vacuum step lies 0.26 ± 0.05 V from that of the stack with no layer, for an unknown cause. So the zero of these shifts is unsure by about that much, and those from the blank were mostly more negative than the measured ones.", "threshold_shift_of_all_cells_V": {"mean": -0.876, "standard_error": 0.071, "cells": 128, "mean_from_the_stack_with_no_layer": -0.611}, "r2SCAN": {"vacuum_step_hafnia_less_silica_eV": -1.521, "slab_gap_eV": 3.088, "highest_filled_state_shares": {"O": 0.78, "Si": 0.02, "Hf": 0.03, "Pb": 0.17}, "lowest_empty_state_shares": {"O": 0.38, "Si": 0.02, "Hf": 0.07, "Pb": 0.53}, "threshold_shift_V": -0.05, "largest_force_left_eV_per_angstrom": 0.064, "dopants": {"Pb": {"effective_coordination_number": 3.57, "oxygen_bond_angstrom": 2.366, "share_of_its_oxygens_on_Si": 0.62, "share_of_its_oxygens_on_Hf": 0.42}}, "Si_O_Si_bridges": 42, "oxygens_on_one_Si": 12, "O_O_bonds": 0}, "structure_from_the_learned_potentials": {"cell_angstrom": [10.5, 10.5, 30.0], "elements": "O Si Si O O Si Si O O Si O O O O O O Si Si O O O O O Si O O O O O Si O O Si Si Si O O O O O Si O Si O O Si O Si O O O O O O Si Si Si O Si O Si O O O O O Si Si Si O O O O O O O Hf O O Hf Hf O Hf O Hf O O Hf O O O Hf O O Hf O Hf O O Hf O O O O Hf O O O Hf Hf O O O Hf O Hf O Hf O O O Hf O Hf O Hf O O O Hf O O Hf O O Hf O Hf O O O Hf O O O O O Pb Pb O O O Pb Pb O Pb Pb Pb O Pb", "tags": "0111011010010010000011001111000001011000110100110100011000110100110110001221211212112121121222211112112222122112222121112112211212111221221121221111111111111111", "positions_angstrom": [[3.617, 1.126, 7.571], [7.796, 10.371, 15.242], [5.344, 9.438, 12.156], [8.138, 1.124, 10.493], [2.63, 7.328, 5.745], [1.247, 6.431, 12.727], [1.504, 1.3, 11.019], [6.095, 4.151, 5.982], [6.882, 5.789, 13.325], [1.507, 3.139, 6.367], [9.418, 0.23, 6.198], [1.71, 8.333, 10.036], [2.141, 4.634, 6.128], [0.182, 6.115, 6.19], [6.062, 2.781, 10.343], [10.441, 2.784, 6.035], [6.279, 2.517, 6.172], [1.749, 6.162, 6.521], [7.219, 9.412, 7.05], [8.988, 1.961, 8.121], [1.88, 10.373, 11.759], [5.86, 0.368, 11.559], [2.459, 2.173, 5.471], [8.832, 9.543, 7.151], [2.428, 5.328, 12.542], [0.312, 6.44, 11.35], [4.429, 8.668, 11.029], [10.131, 9.175, 11.799], [9.32, 8.074, 6.755], [2.61, 7.685, 8.84], [4.846, 8.746, 6.511], [6.202, 2.205, 7.771], [6.778, 5.261, 6.972], [7.432, 7.01, 12.43], [9.443, 6.507, 7.126], [7.047, 2.491, 12.672], [4.455, 9.601, 13.477], [1.699, 2.822, 7.962], [9.465, 6.393, 8.758], [7.808, 2.2, 5.72], [9.422, 9.067, 13.288], [5.715, 6.305, 11.0], [3.26, 8.761, 6.288], [8.725, 7.571, 13.397], [5.09, 1.649, 5.455], [9.194, 1.832, 6.496], [2.785, 1.626, 10.038], [1.21, 8.899, 11.446], [9.324, 9.931, 8.65], [8.234, 6.645, 11.053], [3.969, 6.852, 9.154], [2.619, 8.9, 7.766], [6.53, 4.688, 8.472], [7.974, 8.921, 16.001], [6.831, 1.648, 11.319], [3.077, 2.262, 8.598], [6.088, 8.315, 7.418], [6.265, 6.781, 6.927], [9.481, 5.928, 10.354], [0.231, 1.092, 10.039], [3.602, 1.123, 5.94], [1.343, 2.492, 12.051], [8.343, 5.433, 6.627], [1.749, 6.509, 8.128], [6.611, 8.422, 12.349], [8.556, 1.191, 15.768], [5.746, 3.326, 8.849], [9.269, 0.918, 9.358], [5.114, 7.492, 10.134], [5.972, 8.356, 9.05], [3.092, 10.142, 5.438], [4.138, 3.494, 8.698], [0.648, 6.079, 14.184], [0.284, 7.92, 22.539], [0.333, 9.671, 24.494], [9.1, 4.66, 19.082], [1.699, 9.67, 23.019], [9.633, 2.425, 20.234], [1.454, 4.452, 18.862], [6.948, 2.663, 23.037], [0.078, 4.261, 20.366], [5.536, 0.918, 22.549], [5.204, 4.477, 16.972], [1.214, 6.163, 20.85], [9.539, 4.414, 24.129], [1.775, 0.988, 18.877], [8.391, 9.667, 24.559], [0.394, 0.878, 20.446], [3.757, 2.608, 17.226], [8.059, 4.413, 22.75], [1.846, 7.984, 12.657], [6.947, 6.164, 23.037], [3.134, 9.668, 24.553], [8.393, 6.167, 24.559], [1.698, 2.669, 23.016], [6.638, 9.658, 20.949], [2.664, 6.24, 19.386], [0.03, 9.018, 14.477], [6.431, 4.241, 18.83], [6.951, 9.665, 23.033], [6.662, 6.091, 20.782], [1.616, 9.664, 20.883], [5.577, 2.663, 24.51], [5.532, 4.413, 22.551], [1.697, 6.17, 23.019], [2.814, 7.92, 22.735], [6.733, 5.893, 16.964], [8.062, 7.915, 22.746], [9.538, 7.916, 24.129], [2.733, 2.836, 18.956], [9.691, 9.925, 19.977], [5.533, 7.909, 22.55], [8.392, 2.663, 24.562], [9.54, 0.916, 24.128], [5.578, 6.162, 24.51], [0.042, 8.167, 20.365], [0.282, 4.418, 22.537], [5.669, 0.887, 20.455], [1.404, 7.962, 18.835], [3.725, 10.213, 17.215], [0.335, 2.669, 24.494], [2.786, 9.57, 18.881], [3.955, 5.254, 15.683], [4.281, 4.417, 24.131], [5.577, 9.666, 24.5], [5.149, 1.132, 16.817], [3.95, 4.722, 18.724], [2.816, 0.917, 22.733], [1.553, 2.766, 20.865], [4.281, 7.916, 24.131], [3.888, 7.785, 18.828], [6.517, 7.844, 18.777], [7.6, 6.078, 18.928], [2.812, 4.422, 22.735], [0.334, 6.167, 24.495], [5.359, 8.013, 20.362], [0.287, 0.923, 22.537], [4.282, 0.916, 24.13], [6.125, 1.005, 18.493], [4.088, 6.171, 20.79], [8.064, 0.916, 22.742], [5.284, 4.352, 20.462], [3.135, 2.668, 24.546], [3.135, 6.17, 24.55], [6.184, 0.144, 15.428], [6.104, 2.93, 16.085], [8.305, 10.189, 13.651], [1.442, 4.238, 10.537], [9.662, 7.318, 15.676], [4.214, 2.533, 20.243], [9.139, 7.149, 19.573], [6.675, 2.656, 20.934], [5.319, 4.604, 12.383], [8.155, 2.574, 18.495], [4.241, 9.892, 20.196], [5.861, 8.021, 16.543], [2.215, 4.331, 14.674], [2.487, 9.944, 14.223], [9.71, 4.354, 10.438], [8.021, 3.053, 14.633]]}, "structure_after_r2SCAN": {"cell_angstrom": [10.5, 10.5, 30.0], "elements": "O Si Si O O Si Si O O Si O O O O O O Si Si O O O O O Si O O O O O Si O O Si Si Si O O O O O Si O Si O O Si O Si O O O O O O Si Si Si O Si O Si O O O O O Si Si Si O O O O O O O Hf O O Hf Hf O Hf O Hf O O Hf O O O Hf O O Hf O Hf O O Hf O O O O Hf O O O Hf Hf O O O Hf O Hf O Hf O O O Hf O Hf O Hf O O O Hf O O Hf O O Hf O Hf O O O Hf O O O O O Pb Pb O O O Pb Pb O Pb Pb Pb O Pb", "tags": "0111011010010010000011001111000001011000110100110100011000110100110110001221211212112121121222211112112222122112222121112112211212111221221121221111111111111111", "positions_angstrom": [[3.617, 1.126, 7.571], [8.083, 10.77, 14.857], [5.258, 9.534, 12.215], [8.124, 1.096, 10.455], [2.63, 7.328, 5.745], [1.227, 6.454, 12.587], [1.505, 1.314, 11.01], [6.095, 4.151, 5.982], [7.038, 5.818, 13.246], [1.507, 3.139, 6.367], [9.418, 0.23, 6.198], [1.738, 8.353, 9.996], [2.141, 4.634, 6.128], [0.182, 6.115, 6.19], [6.046, 2.758, 10.321], [10.441, 2.784, 6.035], [6.279, 2.517, 6.172], [1.749, 6.162, 6.521], [7.219, 9.412, 7.05], [8.988, 1.961, 8.121], [1.959, 10.4, 11.703], [5.866, 0.405, 11.587], [2.459, 2.173, 5.471], [8.832, 9.543, 7.151], [2.298, 5.263, 12.301], [0.231, 6.491, 11.267], [4.437, 8.742, 11.037], [10.235, 9.198, 11.616], [9.32, 8.074, 6.755], [2.61, 7.685, 8.84], [4.846, 8.746, 6.511], [6.202, 2.205, 7.771], [6.778, 5.261, 6.972], [7.427, 7.16, 12.436], [9.443, 6.507, 7.126], [7.12, 2.538, 12.589], [4.296, 9.822, 13.468], [1.699, 2.822, 7.962], [9.465, 6.393, 8.758], [7.808, 2.2, 5.72], [9.559, 9.205, 13.095], [5.714, 6.431, 11.074], [3.26, 8.761, 6.288], [8.769, 7.772, 13.328], [5.09, 1.649, 5.455], [9.194, 1.832, 6.496], [2.781, 1.668, 10.049], [1.324, 8.922, 11.411], [9.324, 9.931, 8.65], [8.178, 6.982, 10.989], [3.969, 6.852, 9.154], [2.619, 8.9, 7.766], [6.53, 4.688, 8.472], [8.214, 9.359, 15.685], [6.844, 1.664, 11.28], [3.077, 2.262, 8.598], [6.088, 8.315, 7.418], [6.265, 6.781, 6.927], [9.344, 6.059, 10.373], [0.224, 1.155, 10.028], [3.602, 1.123, 5.94], [1.296, 2.453, 12.096], [8.343, 5.433, 6.627], [1.749, 6.509, 8.128], [6.465, 8.488, 12.642], [8.841, 1.594, 15.352], [5.746, 3.326, 8.849], [9.268, 0.911, 9.347], [5.088, 7.545, 10.138], [5.972, 8.356, 9.05], [3.092, 10.142, 5.438], [4.138, 3.494, 8.698], [0.659, 6.127, 14.067], [0.423, 8.421, 21.735], [0.471, 10.172, 23.69], [9.294, 5.132, 18.162], [1.837, 10.171, 22.215], [9.784, 2.958, 19.482], [1.61, 4.95, 18.032], [7.086, 3.164, 22.234], [0.221, 4.796, 19.529], [5.675, 1.419, 21.745], [5.43, 4.925, 16.202], [1.394, 6.66, 20.046], [9.678, 4.915, 23.326], [1.895, 1.49, 18.069], [8.53, 10.168, 23.755], [0.509, 1.391, 19.636], [3.928, 3.06, 16.464], [8.197, 4.914, 21.947], [1.916, 7.938, 12.553], [7.086, 6.665, 22.233], [3.273, 10.169, 23.75], [8.532, 6.668, 23.755], [1.837, 3.17, 22.213], [6.773, 10.158, 20.152], [2.838, 6.731, 18.587], [0.208, 9.195, 14.258], [6.599, 4.71, 18.077], [7.089, 10.166, 22.229], [6.808, 6.541, 20.02], [1.763, 10.176, 20.079], [5.716, 3.164, 23.706], [5.67, 4.914, 21.747], [1.836, 6.671, 22.215], [2.952, 8.421, 21.931], [6.908, 6.35, 16.224], [8.2, 8.416, 21.942], [9.676, 8.417, 23.325], [2.872, 3.322, 18.175], [9.837, 10.411, 19.17], [5.672, 8.41, 21.747], [8.531, 3.164, 23.759], [9.678, 1.418, 23.324], [5.717, 6.662, 23.706], [0.193, 8.662, 19.583], [0.42, 4.919, 21.734], [5.795, 1.383, 19.677], [1.516, 8.461, 18.011], [3.812, 10.698, 16.423], [0.473, 3.17, 23.691], [2.9, 10.065, 18.123], [4.159, 5.442, 14.787], [4.419, 4.918, 23.328], [5.715, 10.166, 23.696], [5.318, 1.591, 16.056], [4.114, 5.216, 17.911], [2.954, 1.418, 21.929], [1.705, 3.288, 20.049], [4.419, 8.417, 23.328], [4.021, 8.3, 18.052], [6.686, 8.29, 18.042], [7.754, 6.522, 18.182], [2.95, 4.923, 21.931], [0.472, 6.668, 23.692], [5.506, 8.519, 19.572], [0.425, 1.424, 21.733], [4.42, 1.417, 23.326], [6.256, 1.457, 17.723], [4.232, 6.658, 19.994], [8.203, 1.417, 21.939], [5.427, 4.836, 19.677], [3.274, 3.169, 23.742], [3.274, 6.671, 23.747], [6.46, 0.51, 14.857], [6.357, 3.349, 15.417], [8.581, 10.465, 13.297], [1.111, 4.177, 10.459], [9.831, 7.583, 15.559], [4.353, 3.02, 19.448], [9.292, 7.525, 18.991], [6.807, 3.144, 20.144], [5.275, 4.729, 12.44], [8.302, 3.0, 17.699], [4.375, 10.4, 19.402], [6.038, 8.518, 15.774], [2.214, 4.364, 14.411], [2.394, 10.518, 14.206], [9.371, 4.478, 10.623], [8.4, 3.476, 14.043]]}, "run_times": ["melt and quench of 2 cells with the learned potential PET-MAD, 64 runs (160 atoms): 1,930 to 5,071 s each on 4 vCPUs (AMD EPYC, Intel Xeon).", "r²SCAN relaxation, 128 runs (160 atoms): 90 to 915 s each on 16 vCPUs (AMD EPYC, Intel Xeon).", "HSE06 single point, 4 runs (160 atoms): 415 to 471 s each on 16 vCPUs (AMD EPYC)."]}